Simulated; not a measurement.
{"formula": "HgZnSe2", "space_group": "Pna2_1", "property": "point defect", "of": {"defect": "Hg vacancy"}, "method": {"name": "r²SCAN+rVV10 supercell at one k-point, searched from several starting structures in PBEsol, corrected for its size, and set against HSE06's band edges", "program": "VASP 6.6.1, with our DFT code for the band edges and the permittivity, and pydefect 0.10.1 for the correction", "known_error": "This sort of defect wasn't checked systematically, but donors' levels deeper than 0.1 eV were 0.4 eV from measured ones on average, and anion vacancies' 0.6 eV; formation energies were 0.5 eV off for Schottky and Frenkel pairs, nearly all in halides, and a like calculation of neutral oxygen vacancies was 0.8 eV off."}, "notes": ["Charges from +4 to −2 were calculated, in a supercell of 48 atoms whose images lie 9.9 Å apart. There, at one mean-value k-point, away from Γ, VASP relaxed 38 defect structures with PBEsol, and then, with r²SCAN+rVV10, the best at each charge that the defect held. A relaxation stops, often at its first step in the second functional, once it is predicted to gain under 4 meV more in the first or 8 meV in the second, and that gain is counted. One that runs out of steps may have up to 50 meV left. The size correction (after Kumagai and Oba) uses a static permittivity of 13.9 to 15.2 by axis.", "The remaining notes are on the crystal's structure and ground state.", "Without spin–orbit coupling, a narrow gap in r²SCAN+rVV10 of a compound of Sb, Te, Hg or Tl can be too wide as well as too narrow."], "caution": "Some of these results are doubtful; see the notes after them.", "structure": {"cell": {"a": 7.162, "b": 8.323, "c": 6.83}, "sites": [["Hg", "4a", 0.0875, 0.1241, 0], ["Zn", "4a", 0.0788, 0.6255, 0.0027], ["Se", "4a", 0.0678, 0.6113, 0.6452], ["Se", "4a", 0.0963, 0.1387, 0.6113]], "relaxed_in": "r²SCAN+rVV10", "starting_structure": "a calculated one from the Alexandria database"}, "values": {"host_band_gap_eV": 1.07, "stable_charges": [2, 0, -1, -2], "further_charges_may_be_stable": true, "transition_levels": [{"charges": "+2/0", "above_valence_band_eV": 0.18, "below_conduction_band_eV": 0.89}, {"charges": "0/-1", "above_valence_band_eV": null, "below_conduction_band_eV": null}, {"charges": "-1/-2", "above_valence_band_eV": 0.43, "below_conduction_band_eV": 0.64}], "formation_energy_with_fermi_level_at_valence_band_top_eV": {"+4": 2.39, "+3": 1.83, "+2": 1.43, "0": 1.78, "-1": 2.01, "-2": 2.45}, "formation_energy_with_fermi_level_in_mid_gap_eV": 1.38, "growth_for_these_energies": {"favours_the_defect": "most", "chemical_potentials_from_elements_at_0_K_eV": {"Hg": -0.51}, "in_equilibrium_with": ["the phases into which the crystal would decompose, in its place", "elemental Se", "solid HgSe from the Materials Project"]}, "opposite_growth": {"chemical_potentials_from_elements_at_0_K_eV": {"Hg": 0.0}, "in_equilibrium_with": ["the phases into which the crystal would decompose, in its place", "elemental Hg"], "adds_to_formation_energy_eV": 0.51}, "unpaired_electrons": {"+2": 0, "0": 0, "-1": 1, "-2": 0}, "capture_of_a_carrier": {"charge_before": -1, "captures": "electron", "zero_phonon_line_eV": 0.64, "relaxation_energy_eV": 0.11, "mean_phonon_energy_meV": null, "huang_rhys_factor": null, "classical_barrier_to_nonradiative_capture_eV": null, "emission_peak_if_radiative_eV": 0.53, "emission_width_at_300_K_eV": 0.17}}, "ground_state": {"method": "r²SCAN+rVV10", "program": "our DFT code", "energy_above_hull_meV_per_atom": 20, "magnetic_order": "none"}, "notes_on_the_results": {"notes": ["Aligned by the mean electrostatic potential, HSE06's valence-band top lies 0.28 eV below r²SCAN+rVV10's, and its conduction-band bottom 0.28 eV above r²SCAN+rVV10's, whose gap is 0.51 eV with the supercell's settings. These values leave out spin–orbit coupling, which narrows the ground state's gap by 0.10 eV. Unless it is said below, a deep level stays put while those edges move, so its depth changes by that edge's shift.", "The level (+2/0) takes more than one electron at once, and there the charge +1 lies at most 0.18 eV higher (which is what a free hole adds to the charge of 0), so the size of any negative U isn't known. It isn't clear whether one of its orbitals shifts with a band edge from r²SCAN to HSE06, which leaves its acceptor level unsettled.", "At a charge of −2, its 4 nearest Se (at first 2.66 Å away) move about 0.25 Å inwards. At a charge of −1, with one unpaired electron, its 4 nearest Se (at first 2.66 Å away) move about 0.25 Å inwards. At a charge of 0, one Se atom nearby moves 1.1 Å towards the site, and then has 1 Se at 2.43 Å, 1 Zn at 2.50 Å and 1 Hg at 2.70 Å, while one other Se atom moves 0.8 Å towards the site. At a charge of +2, one Se atom nearby moves 2.3 Å, into the empty site, and then has 2 Se at 2.39 Å.", "These energies put the crystal 20 meV per atom above its competing phases of other formulas, which is within the functional's error, so it is taken as level with them, which narrows the chemical potentials' range or fixes them.", "At a charge of −1 the defect can capture an electron from the conduction-band bottom, which frees 0.64 eV. The atoms then move, by 2.0 amu^½ Å in mass-weighted distance, and give 0.11 eV to phonons, so the emission peaks at 0.53 eV. Of that relaxation, 0.08 eV is the correction for the cell's size, mostly for the ions' polarisation beyond it. The motion and its forces are only those within the cell. They relax too little within the cell for the phonons' energy to be told from noise, but by a classical estimate the band is 0.17 eV wide at half its height at 300 K. As it came, that energy is 19 meV, for a Huang–Rhys factor of 5.5, which is only for information. The two states' parabolas cross 0.66 eV up, which is the classical barrier to capture without light. Any error in HSE06's gap passes into these energies. With so little relaxation the barrier can't be told from noise either. In our tests in GaN, this method's emission peaks were 0.15 to 0.9 eV too low.", "At a charge of 0 or above, the vacancy's holes can bond the anions around it in many ways. So further starting structures brought those anions together, or moved one towards the empty site. The most promising new structures, if any, were also relaxed in r²SCAN+rVV10, and count where it finds them clearly lower. A still lower one isn't ruled out. That near the valence-band top, and at so high a charge, (+2/0) may not lie in the gap at all, given the error of the correction for the cell's size.", "These numbers aren't settled, and are only for information. Counted from the valence-band top, the runs put the level (0/−1) at 0.23 eV.", "At a charge of +4 and +3, where it isn't stable, the last carriers may be the band's own, which only so small a cell holds near the defect. The level (+2/0) lies inside r²SCAN's own valence band, and would leave the gap if it moved with that edge to HSE06's. The charge −1 is stable by only 0.10 eV, which is within this method's error, so it may not be stable at all. Only the nearest neighbours are listed, so longer bonds may be left out.", "Another form of this crystal is 3 meV per atom lower, so this one may be unstable to a distortion that this supercell can't hold."]}, "run_times": {"this_property": ["Our DFT code, r²SCAN single point, 2 runs (16 atoms): 31 s (36 k-points) and 46 s (96 k-points) on 4 vCPUs (AMD EPYC).", "Our DFT code, r²SCAN single point with band energies (16 atoms, 72 k-points, bands at 93 k-points): 37 s on 16 vCPUs (AMD EPYC).", "Our DFT code, r²SCAN single point with band energies, 2 runs (16 atoms, bands at 4 k-points): 30 s (54 k-points) and 61 s (72 k-points) on 4 vCPUs (AMD EPYC).", "Our DFT code, HSE06 single point (16 atoms, 54 k-points): 2.6 min on 32 vCPUs (AMD EPYC).", "Our DFT code, r²SCAN DFPT Γ-point phonons, permittivity and Born charges with their ground state (16 atoms, 96 k-points, further k-points of its own for the field's response): 5.2 min on 16 vCPUs (AMD EPYC).", "pydefect, finite-size charge corrections, 40 runs: 1 to 3 s each on 4 vCPUs (AMD EPYC), summing to 87 s.", "Its runs, timed or not, include those on the perfect crystal, and any on an element, but not those behind its hull of competing phases."]}}